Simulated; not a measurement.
{"formula": "TiMnNi2Pt2Al2", "space_group": "P-4m2", "property": "optical response and colour of a metal", "method": {"name": "r²SCAN", "program": "dft", "known_error": "In our tests on 21 metals, its reflectance near 633 nm missed the measured one by 4 percentage points in the median, but by 19 to 28 in copper, TiN and AuAl₂, and in an earlier test by 38 in VN."}, "notes": ["The spectrum is that of independent particles, without local fields or spin–orbit coupling. The free electrons' damping isn't calculated, but taken as 0.1 eV. The transitions between bands are smeared by 0.1 eV, and their lifetimes, which would smooth peaks and dips, are left out.", "A reflectance is a flat surface's at normal incidence, and the colour is that of its mirror reflection in daylight. They and ε are means over polarisations. The film is free-standing and has that mean ε, and the sunlight is AM1.5G. The sphere is far smaller than the wavelength, and a value for a range is a mean over photon energy. The dip is the lowest clear local minimum from 390 to 750 nm, and its place is only rough.", "These are the figures of the magnetic order that is given, and can change much with that order. The plasma energy and colour can be far off if the moments are false.", "The lowest plasmon is taken as the first energy at which ε₁ rises through zero with an ε₂ under 2, or under 5 if that zero is sharp. The strongest peak of energy loss can lie far higher. Over 8 eV ε₁ often grazes zero, so the plasmon can be many eV wide, and another zero could have counted. Its energy hasn't been tested against measurement.", "The remaining notes are on the crystal's structure and ground state.", "r²SCAN can give a metal moments that are too large, or that the real one lacks, and can choose the wrong order."], "caution": "The crystal's structure or ground state is in some doubt; see the notes after the results.", "structure": {"cell": {"a": 4.387, "c": 5.699}, "sites": [["Ti", "1a", 0, 0, 0], ["Mn", "1c", 0.5, 0.5, 0.5], ["Ni", "2g", 0, 0.5, 0.2544], ["Pt", "2g", 0, 0.5, 0.7578], ["Al", "1b", 0.5, 0.5, 0], ["Al", "1d", 0, 0, 0.5]], "relaxed_in": "r²SCAN", "starting_structure": "a calculated one from the Open Quantum Materials Database"}, "values": {"unscreened_plasma_energy_of_free_electrons_eV": 4.55, "least_unscreened_plasma_energy_over_polarisations_eV": 2.9, "polarisation_of_plasmon_and_onset": "across c", "lowest_plasmon_eV": 17.39, "interband_onset_eV": null, "reflectance_percent": {"450 nm": 47, "550 nm": 51, "633 nm": 48, "650 nm": 47}, "permittivity_at_633_nm": {"ε1": 6.7, "ε2": 18}, "dip_in_reflectance": {"wavelength_nm": 650, "reflectance_percent": 47}, "interband_ε2": {"0.5 eV": 40, "0.75 eV": 26, "1 eV": 17, "1.25 eV": 16, "1.5 eV": 19, "2 eV": 19, "3 eV": 14, "5 eV": 8.4}, "colour_CIELAB": {"L*": 76, "a*": -4, "b*": 2, "C*": 5}, "sunlight_absorbed_by_an_opaque_piece_percent": 46, "daylight_through_a_10_nm_film_percent": 22, "width_of_hyperbolic_range_eV": 0.0, "absorption_of_a_small_sphere_in_water_um2_per_um3": {"400 to 700 nm": 14, "700 to 1350 nm": 6.5}, "mean_interband_ε2_from_800_to_2500_nm": 22}, "ground_state": {"method": "r²SCAN", "program": "dft", "energy_above_hull_meV_per_atom": 24, "magnetic_order": "ferromagnetic", "kind_of_order_is_decided_in_this_method": false}, "notes_on_the_results": {"notes": ["The free electrons' plasma energy is 4.55 eV (5.2 across c and 2.9 along c). The plasmon is given for light polarised across c, where the crystal conducts best. That polarisation's ε₁ first rises through zero at 1.41 eV, but with an ε₂ of 16 that is too damped to count as a plasmon. The lowest zero that is sharp, or has little loss, is the plasmon at 17.39 eV.", "Up to 8 eV, the mean ε₂ of the transitions between bands has a local peak of 20 at 2.2 eV. For light polarised across c, the ε₂ of the transitions between bands is already over 1 at 0.3 eV, the lowest energy that is looked at, so no onset is given. A clear window, in which it stays under 1 just above the plasmon, is looked for only where the plasmon lies under 5 eV.", "At 633 nm, depending on the polarisation, it reflects 46% across c and 51% along c, a contrast of 6 points by the unrounded values.", "The absorption of a small sphere of it in water has no strong, clear peak between 0.5 and 5 eV, but rises to 53 μm² per μm³ by 5 eV. The sphere's plasmon needs ε₁ near −3.5 and a small ε₂.", "From 4.85 eV to 6.09 eV, ε₁ is negative for one polarisation and positive for another, and that is the widest of several such stretches. But to count as hyperbolic it has to be larger in size than ε₂ in both, and no such range is 0.05 eV wide. Within that stretch it comes nearest at 6.00 eV, where ε is −0.75 + 8.5i across c and 0.87 + 9.2i along c.", "The remaining notes are on the crystal's structure and ground state.", "The magnetic order is undecided, since the lowest states are too close to rank with confidence."]}, "run_times": {"this_property": ["r²SCAN single point with independent-particle optics (8 atoms, 1,024 k-points, 122 bands, k·p interpolation between the k-points, spin-polarised): 3.9 min on 4 vCPUs (AMD EPYC)."]}}